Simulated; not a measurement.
{"formula": "AgInGeS4", "space_group": "I-4", "property": "dielectric response", "method": {"name": "r²SCAN perturbation theory, at 0 K", "program": "dft", "known_error": "In our tests against measurements, in r²SCAN, electronic permittivities over 5, in transition metals' compounds, were typically 16% too high (12 crystals), and static ones under 20 in those compounds were 13% off (10, mostly measured at room temperature)."}, "notes": ["The indices and the reflectance, at normal incidence, hold well below the gap and above the vibrations, and the polarisability is by Clausius and Mossotti's relation. A single permittivity is a mean over directions, and the single index and the reflectance follow from the mean electronic permittivity. The principal indices are listed lowest first, and the birefringence is their spread.", "Tensors have x along a and y in the plane of a and b, and a Born tensor is that of the atom at its site's listed position, with a row for each direction of the field.", "The listed frequencies are harmonic, at Γ and transverse, with each degenerate set given once. Stability away from Γ wasn't calculated.", "The static permittivity is for a cell that keeps its shape, so it leaves out any part from a piezoelectric strain.", "The remaining notes are on the crystal's structure and ground state.", "r²SCAN puts Cu's and Ag's filled d levels too high, so such a compound's gap is typically 0.6 to 1.1 eV too narrow, and can close."], "caution": "Some of these results are doubtful; see the notes after them.", "structure": {"cell": {"a": 5.607, "c": 10.465}, "sites": [["Ag", "2a", 0, 0, 0], ["In", "2c", 0, 0.5, 0.25], ["Ge", "2b", 0, 0, 0.5], ["S", "8g", 0.2065, 0.2424, 0.6277]], "relaxed_in": "r²SCAN", "starting_structure": "a calculated one, made by putting other elements into a structure from the Materials Project or the Crystallography Open Database and relaxing it with the learned potential PET-OMat"}, "values": {"static_permittivity": 9.15, "electronic_permittivity": 6.06, "ionic_permittivity": 3.09, "refractive_index": 2.46, "principal_refractive_indices": [2.449, 2.469, 2.469], "birefringence": 0.02, "reflectance_below_the_gap": 0.178, "electronic_polarisability_Å3_per_formula_unit": 24.7, "static_permittivity_tensor": [[8.73, 0, 0], [0, 8.73, 0], [0, 0, 10.0]], "electronic_permittivity_tensor": [[6.09, 0, 0], [0, 6.09, 0], [0, 0, 6.0]], "born_charges_e": [{"site": "Ag", "mean": 0.98, "tensor": [[1.12, -0.09, 0], [0.09, 1.12, 0], [0, 0, 0.7]]}, {"site": "In", "mean": 2.98, "tensor": [[2.78, -0.43, 0], [0.43, 2.78, 0], [0, 0, 3.38]]}, {"site": "Ge", "mean": 2.96, "tensor": [[2.93, 0.93, 0], [-0.93, 2.93, 0], [0, 0, 3.03]]}, {"site": "S", "mean": -1.73, "tensor": [[-2.01, -0.39, -0.8], [-0.18, -1.4, -0.04], [-0.69, 0.05, -1.78]]}], "infrared_active_frequencies_cm-1": [53, 64, 126, 129, 188, 221, 297, 302, 368, 379], "permittivity_that_each_adds": [0.17, 0.06, 0.67, 0.22, 0.37, 0.18, 0.21, 0.56, 0.43, 0.21], "other_optical_frequencies_cm-1": [201, 282, 358], "highest_polar_longitudinal_frequency_cm-1": 403}, "ground_state": {"method": "r²SCAN", "program": "dft", "energy_above_hull_meV_per_atom": 0, "magnetic_order": "none"}, "notes_on_the_results": {"notes": ["The k-mesh may be coarse for the vibrations. It wasn't refined further, since a small error in their forces would change the static permittivity by under 4%.", "Of the 3.09 that the ions add to the mean permittivity, 0.67 comes from the vibration at 126 cm⁻¹ (kinetic energy 47% In, 39% S and 13% Ge), 0.56 from that at 302 cm⁻¹ (74% S and 18% In) and 0.43 from that at 368 cm⁻¹ (71% S and 29% Ge). The lowest vibration that adds 0.1 or more is at 53 cm⁻¹ (55% Ag, 25% In and 19% S), and adds 0.17. The polar vibrations' mean frequency, weighted by what each adds and taken over inverse squares, is 140 cm⁻¹.", "The lowest optical vibration's kinetic energy is 55% Ag, 25% In and 19% S, and the highest one's 70% S and 30% Ge."]}, "run_times": {"this_property": ["r²SCAN DFPT Γ-point phonons, permittivity and Born charges with their ground state (7 atoms, 5×5×5 k-mesh, further k-points of its own for the field's response): 31 s on 16 vCPUs (Intel Xeon)."]}}